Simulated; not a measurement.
{"fragment": "AlHI", "formula": "AlHI", "face": "D0₂₃-ZrAl₃(110)", "about": "Part of a network of reactions for the thermal atomic layer deposition of ZrAl3 on itself. The slab was cut from the crystal at rev-vdW-DF2's lattice (a = 4.007, c = 17.296 Å), and is 8.6 Å thick, with its lowest 57% of atoms held and Al outermost. In rev-vdW-DF2 it had the lowest surface energy of 26 endings of 5 low-index faces that aren't polar, each in its smallest cell, at chemical potentials midway between those of the film's equilibria with its two neighbouring solids. In rev-vdW-DF2's tests of this slab with Cl, CO and an adatom, a finer k-mesh than the energies' moved an energy of adsorption by up to 0.03 eV (1.9%), a wider cell (where the site was the same) by 0.01 eV (0.7%), and more held layers by 0.05 eV (3.6%), where the percentages are of those energies' mean size. The film is taken to be this form of the crystal, though it may grow in another, or be amorphous.", "method": "Plane-wave PAW DFT. rev-vdW-DF2 made the structures and vibrations, from starts that learned potentials proposed, and r²SCAN+rVV10, optB88-vdW and RPBE are single points on those structures. optB88-vdW is close kin to rev-vdW-DF2, so their agreement shows little, and RPBE has no dispersion, so it binds large fragments too weakly. A star marks what is adsorbed. Each fragment is alone in its cell on a clean face, where a film that grows is crowded and rough. Energies are electronic, with no zero-point energy unless they say so. The slab is Al66Zr18, with its lowest 48 atoms held, in a cell of 1.47 nm² by 25 Å, with a dipole correction. Its k-mesh is 2×2 shifted for structures and 3×3 shifted for energies, which are extrapolated from a Gaussian smearing of 0.2 eV. Each energy had a search for lower electronic states. rev-vdW-DF2's also tested for a magnet, and the other methods have spin only where it found one. Free molecules and solids were relaxed in rev-vdW-DF2 too, in cells and meshes of their own, and each method has one cutoff for them and the slab. Atoms count as bonded within 1.22 times the sum of their covalent radii plus 0.1 Å, and hollows of different stacking aren't told apart. Wavenumbers are with the slab held still, so by the reduced mass the stretch of a bond to one of its atoms is too low, by up to about half where that atom is much the lighter.", "search": "The learned potential PET-MAD relaxed 40 starts, which were made by docking it at random sites. It then tried 16 changes to the lowest. Another learned potential relaxed 96 more starts. DFT relaxed 5 of the proposed structures.", "known_errors": ["Against 9 binding energies of H, O and small molecules on Ru, Rh and Ir, derived from measurements, the mean absolute error was 0.33 eV (29% of the mean size) in rev-vdW-DF2, 0.49 (43%) in r²SCAN+rVV10, 0.33 (29%) in optB88-vdW and 0.29 (25%) in RPBE. In rev-vdW-DF2, all of them were too strong. RPBE's error is mostly that of NH₃ and two alkanes, which it binds too weakly or not at all. In rev-vdW-DF2, 7 differences between them of over 0.2 eV (0.61 on average) were 25% off, and 100% had the right sign. So rev-vdW-DF2 missed our pass mark (0.2 eV and 25%, with differences under 50% off and 85% right in sign). Trends between faces are barely tested. No measured case had a halogen, a precursor or a large ligand, or was on Mo or a compound.", "In all 26 whole reactions that were checked against tabulated enthalpies (of metal halides, carbonyls and RuO₄), all four methods put the way from the gaseous precursor to the film too far uphill, by a mean 1.6 to 1.9 eV a molecule (47% to 57% of the mean size). Their spread doesn't show this error, and how it's shared among the steps is unknown.", "A random 75 early fragments were searched again, about three times as hard and from another seed. In rev-vdW-DF2 that found a state over 0.1 eV lower (3% of a mean formation energy) in 6 of them, by at most 0.8 eV. The larger ones among them had had about 50 to 65 starts on PET-MAD, where later ones have 112."], "first_starts_that_became_something_else_on_PET-MAD": {"AlI* + H*": 5, "AlH* + I*": 4}, "formation_energy_eV": {"reaction": "Al(solid) + HI(g) → AlHI*", "rev-vdW-DF2": -1.9, "r²SCAN+rVV10": -1.98, "optB88-vdW": -2.01, "RPBE": -1.55, "range": "0.46 eV, 25% of their mean size (0.11 eV without RPBE)", "signs": "agree"}, "in_rev-vdW-DF2": {"bonded": "Al to 3 Al and 1 Zr; H to 1 Al", "bonds_to_the_slab_Å": {"Al1–Al(s)": [2.66, 2.92, 2.95], "Al1–Zr(s)": [2.74], "H2–Al(s)": [1.79]}, "own_bonds_Å": {"Al1–H2": 1.77, "Al1–I3": 2.53}, "bader_charge_e": -0.7, "bader_charges_e": {"Al1": 0.86, "H2": -0.86, "I3": -0.7}, "work_function_eV": {"clean": 4.21, "with_it": 4.54}, "d_band_centre_of_the_bonded_atoms_when_clean_eV": 1.24, "largest_move_of_a_slab_atom_Å": 0.18, "wavenumbers_cm-1": "15 21 76 128 218 373 519 1092 1234", "poses_and_their_eV_above_it_on_the_structures_mesh": [["Al to 3 Al and 1 Zr; H to 1 Al", 0.0], ["Al to 4 Al and 1 Zr; I to 1 Al", 0.02]], "structure_Å": "Al1 0.00 0.00 1.17; H2 -1.73 0.11 1.52; I3 1.12 0.53 3.38; Zr(s) 0.46 -0.06 -1.53; Al(s) 0.92 -2.54 0.05; Al(s) -2.25 0.46 -0.16; Al(s) -0.12 2.54 -0.31"}, "run_times": ["a search for a fragment's poses with the learned potential PET-MAD (87 atoms): 261 s on 16 vCPUs (Intel Xeon).", "relaxations with a learned potential, and not DFT (87 atoms): 13 s on one shared H100.", "rev-vdW-DF2 relaxation of a slab, 6 runs (84 to 87 atoms): 34 to 123 s each on 16 vCPUs (AMD EPYC, Intel Xeon).", "rev-vdW-DF2 single point on a slab, with a search for lower electronic states, 4 runs (84 to 87 atoms): 63 to 332 s each on 16 vCPUs (AMD EPYC, Intel Xeon).", "r²SCAN+rVV10 single point on a slab, with a search for lower electronic states, 2 runs (84 to 87 atoms): 99 to 159 s each on 16 vCPUs (AMD EPYC, Intel Xeon).", "optB88-vdW single point on a slab, with a search for lower electronic states, 2 runs (84 to 87 atoms): 37 to 56 s each on 16 vCPUs (AMD EPYC).", "RPBE single point on a slab, with a search for lower electronic states, 2 runs (84 to 87 atoms): 31 s each on 16 vCPUs (AMD EPYC).", "rev-vdW-DF2 force constants of an adsorbate by finite differences in the DFT code (87 atoms): 360 s on 16 vCPUs (Intel Xeon)."]}